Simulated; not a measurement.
{"formula": "Na2WF6", "space_group": "P4_2/mnm", "property": "refractive index and optical absorption", "method": {"name": "r²SCAN+U by independent particles, moved to HSE06's gap, without excitons, local fields, phonons or spin–orbit coupling", "program": "dft", "known_error": "We have no test on magnets, and in our tests on 54 other crystals with direct gaps over 1.2 eV, it missed the refractive index measured below the gap by 3% on average."}, "notes": ["In a magnet one shift for all transitions is crude, and those within an ion's own shell, which colour many such crystals, are missing. If p, d or f levels of W form a band edge, spin–orbit coupling mixes them, which can brighten a weak or forbidden transition, though not one that parity forbids.", "Spin–orbit coupling, which is left out, may change the gap and this spectrum.", "The onsets share the error of HSE06's gap. In our one test on a magnet of a 4d or 5d metal HSE06's gap was about 2 eV wider than the measured one, and in 44 magnetic insulators of 3d metals it missed by 0.7 eV on average.", "Coordinates of k are in the reciprocal axes of the conventional cell.", "The remaining notes are on the crystal's structure and ground state.", "The gap in r²SCAN+U may be too narrow, but a U on Mo or W can also open a gap in a crystal that is really a metal.", "The magnetic orders were compared without spin–orbit coupling, which is strong on W, and can change which is lowest.", "r²SCAN+U can choose the wrong magnetic order, or give one to a crystal that really has none."], "caution": "The crystal's structure or ground state is in some doubt; see the notes after the results.", "values": {"refractive_index_at_long_wavelengths": 1.48, "electronic_permittivity": 2.2, "refractive_index_at_589_nm": 1.5, "refractive_index_at_589_nm_by_polarisation": {"across c": 1.49, "along c": 1.51}, "birefringence_at_long_wavelengths": 0.012, "birefringence_at_589_nm": 0.015, "abbe_number": null, "onset_of_direct_absorption_at_1_per_μm_eV": 6.06, "onset_above_band_gap_eV": 3.95, "onset_of_direct_absorption_at_10_per_μm_eV": 6.27, "direct_absorption_at_589_nm_per_μm": 0, "efficiency_of_an_ideal_solar_cell_0.5_μm_thick_by_direct_absorption_percent": 0.5}, "structure": {"cell": {"a": 4.969, "c": 10.298}, "sites": [["Na", "4e", 0, 0, 0.3353], ["W", "2a", 0, 0, 0], ["F", "4f", 0.2791, 0.2791, 0], ["F", "8j", 0.3187, 0.3187, 0.3514]], "relaxed_in": "r²SCAN+U (U = 3 eV on W)", "starting_structure": "a calculated one from the Alexandria database"}, "ground_state": {"method": "r²SCAN+U", "program": "dft", "energy_above_hull_meV_per_atom": 0, "magnetic_order": "ferromagnetic", "kind_of_order_is_decided_in_this_method": false}, "notes_on_the_results": {"notes": ["Every transition is moved down by 0.22 eV, which makes the least direct gap 2.19 eV, as in HSE06. The band gap in HSE06 is 2.11 eV, and without phonons nothing is absorbed between the two.", "The transition across r²SCAN+U's least direct gap, at a point near k = (0.27, 0.27, 0), is forbidden or nearly so: its Kane energy 2|p|²/m is under 0.01 eV. No transition at that point up to 3.0 eV higher has a mean Kane energy of 1 eV.", "Direct absorption that is under 1 per μm, but can still matter in a thick piece, begins at the least direct gap of 2.19 eV.", "The polarisations' onsets lie close together: their spread, from where one reaches 1 per μm to where all do, is 0.02 eV.", "Up to 9 eV, the mean ε₂, smoothed by 0.1 eV, has peaks of 0.91 at 6.5 eV, 0.86 at 7.4 eV and 1.5 at 8.6 eV.", "The mean index rises by 0.0072 from 656 to 486 nm, for an Abbe number of 69.4, which doesn't count, since the crystal absorbs at or near those wavelengths.", "Sunlight (AM1.5G) offers 12.2 mA/cm² above the band gap of 2.11 eV, of which a film 500 nm thick on a mirror, with no reflection at its front, absorbs 0.3 by direct transitions. With only the radiative loss of a perfect absorber with that gap, a film's efficiency would be 0.5%.", "The remaining notes are on the crystal's structure and ground state.", "The lowest calculated mixture of competing phases rests on the fitted energy of W, with which that metal's compounds are usually off by 0.1 eV for each of its atoms, and seldom by over 0.3. Alloys and other metal-rich compounds of W are left out in r²SCAN+U, and one of them might lower the mixture.", "The magnetic order is undecided, since the lowest states are too close to rank with confidence."]}, "run_times": {"this_property": ["HSE06 single point with band energies, 2 runs (18 atoms, 36 k-points, bands at 4 k-points, spin-polarised): 16 to 28 s each on 16 vCPUs (AMD EPYC).", "PBEsol+U single point, 2 runs (18 atoms, 8 k-points, spin-polarised): 6 s each on 4 vCPUs (Intel Xeon).", "PBEsol+U search for the lowest filling of the orbitals (18 atoms, 8 k-points, spin-polarised, light settings): 24 s on 4 vCPUs (Intel Xeon).", "r²SCAN+U single point with independent-particle optics (18 atoms, 144 k-points, 141 bands, k·p interpolation between the k-points, spin-polarised): 97 s on 4 vCPUs (Intel Xeon).", "r²SCAN+U single point with independent-particle optics (18 atoms, 144 k-points, 1 k-point for the optics, 37 empty bands, spin-polarised): 68 s on 4 vCPUs (Intel Xeon).", "Together these used 25 vCPU-minutes."]}}